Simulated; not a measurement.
{"title": "Electromigration: the electrons' wind on dissolved V as it jumps into a vacancy of Rh", "method": "Plane-wave PAW DFT, at 570 eV with a Fermi–Dirac smearing of 0.1 eV and no spin–orbit coupling, in a cell of 64 sites at the cold lattice. r²SCAN relaxed this named jump's ends, from shaken starts, and its path, by a nudged elastic band of five images, and searched its start and top for lower electronic states. Other routes through the crystal weren't searched here. On a spline through that band, and with no further relaxation, 17 images (half of them by symmetry) gave self-consistent Hamiltonians on 5×5×5 k-points, which the program projected on s, p and d orbitals on 2×2×2. The highest energy is that of a parabola through the top three. The wind is from our own script, and not from that program. It sets each Hamiltonian into the infinite crystal, solves for the scattered waves at the Fermi level (broadened by 0.06 eV) to all orders, fills them as a current would with one relaxation time for all, in both spins, and sums their work on the atom and its yielding neighbours. Between images it interpolates the Hamiltonians by a cubic, and takes more points of that wherever the force peaks. PBEsol and RPBE take the same path, scaled to each one's own volume of the crystal, and start from the same spin state. In r²SCAN we ran the images again and followed the atom's d shell. A search for lower states, which alone had fewer k-points, gave a further start at the first image and the middle one. Wherever an orbital's filling changed by over 0.2 between two images, or the shell's moment by over 0.5 μB, each one's state started a run at the other, and images were added between them unless both states lasted. The lowest state found is taken at each place, to within 2 meV. Each state has its own cubic, and a switch runs along a straight line between two Hamiltonians. This is a jump in the bulk, whereas atoms in a thin line mostly move along its boundaries and faces.", "our tests": "From cells of 64 sites to ones of 108 or 125, r²SCAN's K changed by 1 to 11% for the own atoms of Al, Cu and Mo, by 9 µΩ·cm (over half of a value near zero) for Rh's, and by 40% for Ni in NiAl. From about 100 sites to twice as many, it changed by 7% for that jump and by 4% for one of Al in CuAl2. Twice as many images changed it by 2% or less for Mn in Cu and Nb in Al3Nb, by 3 and 12 µΩ·cm (17% and nearly all, of values near zero) for Ir in IrAl and Rh in RhSi, and by 6 to 48% for Co in Cu, Rh, Ir, W and Co2Si, whose electronic state seems to switch on the way. A band of 11 images changed it by at most 5% in five crooked jumps, and twice the broadening raised Mo's by 11%. On unrelaxed jumps in PBEsol, a rough second route through the program's own linear response gave the force at the top within about 15% in Cu and Al and 35% in Mo. The single relaxation time is untested, and matters most where electrons and holes nearly cancel.", "lab check": "This method missed its lab check. Against 14 firmly measured effective charges times resistivities, nearly all in noble or simple metals, the main method had the wrong sign in 1 (sodium, whose cold cell distorted), and erred by a factor of 1.7 on average, with a wrong sign counted as tenfold. Against 14 less certain ones it had the wrong sign in 4, and the factor was 3.3. In transition metals its sign was wrong in 3 of 4. Most measurements include the direct force, and laboratories differ severalfold. We found none for Ru, Mo, Rh, Ir, W or a compound.", "host": {"formula": "Rh", "structure": "fcc", "space group": "Fm-3m (225)", "a, b and c in r²SCAN, Å": [3.802, 3.802, 3.802]}, "jump": {"sites": "from the Rh site to another", "length, Å": 2.69, "in units of a, b and c": [0.0, 0.5, 0.5]}, "result": {"about": "K is the current's work over the whole jump, divided by the jump's length, the charge e and the current density. It's negative where the atom is pushed along the electrons' flow, towards the anode, and K over the metal's resistivity is the wind's part of this jump's effective charge Z*. The field's direct force isn't in it. An element's measured Z* combines all the jumps that carry it through the crystal, and a solute's also has the flow of vacancies around it.", "the wind's coefficient K, in µΩ·cm, for a current along the jump": {"r²SCAN": 116, "PBEsol": 120, "RPBE": 122}, "K with the Fermi level 0.05 eV lower and higher, in r²SCAN": [116, 116], "direction": "As calculated, with the current along the jump, the wind pushes it against the electrons' flow in each method, and their range is 5% of their mean. K's real sign may be the opposite, since this method often had the wrong sign against the few, uncertain measurements in transition metals. This record's doubts may reach the sign too.", "the size of its mean force at 10 MA/cm², in r²SCAN, eV/µm": 0.12, "the highest energy over the start, with no current, eV": {"r²SCAN": 1.6, "PBEsol": 1.66, "RPBE": 1.48}, "rates": {"about": "The common logarithm of (kT/h) exp(−E/kT), per second, for this jump once the vacancy is there, with the highest energy as E. The prefactor is assumed, so it may be a power of ten or two off. In our tests, larger cells changed such barriers by up to 7%, or by up to about 2.5 powers of ten at 105 °C.", "105 °C": {"r²SCAN": -8.4, "PBEsol": -9.2, "RPBE": -6.8}, "400 °C": {"r²SCAN": 1.2, "PBEsol": 0.7, "RPBE": 2.1}}}, "along the path, in r²SCAN": {"the atom's progress along the jump at each image, Å": [-0.01, 0.15, 0.32, 0.48, 0.65, 0.82, 1.0, 1.17, 1.34, 1.52, 1.69, 1.87, 2.04, 2.21, 2.37, 2.54, 2.7], "energy at each image, eV": [0.0, 0.06, 0.2, 0.42, 0.69, 1.0, 1.3, 1.52, 1.6, 1.52, 1.3, 1.0, 0.69, 0.42, 0.2, 0.06, 0.0], "K in each stretch between images, µΩ·cm": [255, 224, 162, 93, 37, 15, 79, 69, 68, 79, 15, 37, 93, 162, 224, 255], "its nearest atoms in r²SCAN, Å": {"at the start": ["1 Rh at 2.63", "4 Rh at 2.64", "6 Rh at 2.65"], "at the top": ["4 Rh at 2.39"]}, "its moment at each image, μB": [0.0, 0.0, 0.0, 0.0, 0.0, 0.0, 0.2, 1.0, 1.0, 1.0, 0.2, 0.0, 0.0, 0.0, 0.0, 0.0, 0.0], "the whole defect's resistivity, µΩ·cm per at.%": {"by our script, with Ziman's formula, along the jump": {"at the start": 4.51, "at the middle image": 5.16}, "at the start, as a mean over directions": {"by that formula": 4.99, "by the program's own solver, in r²SCAN": 5.03}}}, "the states of the atom's d shell": {"our tests": "Our tests above were made without following the states. With that, about 30% more images changed r²SCAN's K by at most 2 µΩ·cm (4%) for Co in Cu, Rh, Ir and W. A state that no start or search reaches would still be missed.", "r²SCAN": {"self-consistent runs": 19, "switches in the path's first half": [{"the atom's progress, Å": 1.16, "made": "across a short stretch, at one end of which we found both states", "largest change in one orbital's filling (or 0.4 of that in the moment, if more)": 0.33, "its share of K, with its mirror image's, µΩ·cm": 5}]}}, "doubts": ["Some of these results are doubtful; see the notes after them."], "series": ["The electrons' wind on dissolved V in conductors for wiring", "The electrons' wind on atoms that jump 2.69 Å into a vacancy of Rh"], "structures, in r²SCAN": {"crystal": {"primitive vectors, Å": [[0.0, 1.9011, 1.9011], [1.9011, 0.0, 1.9011], [1.9011, 1.9011, 0.0]], "atoms, Å": ["Rh 0 0 0"], "supercell, in primitive vectors": [[4, 0, 0], [0, 4, 0], [0, 0, 4]]}, "the jump's two sites, Å": [[0.0, 0.0, 0.0], [0.0, 1.9011, 1.9011]], "the atom and its nearest at the start, from its first site": ["V 0 -0.009 -0.008", "Rh 0 -1.868 -1.867", "Rh 1.855 0.027 1.874", "Rh 1.855 1.874 0.027", "Rh -1.855 0.028 1.875", "Rh -1.855 1.875 0.027", "Rh -1.877 -1.874 0.003", "Rh -1.877 0.003 -1.874", "Rh 0 -1.86 1.883", "Rh 0 1.883 -1.86", "Rh 1.878 0.003 -1.874", "Rh 1.878 -1.875 0.002", "Rh 0 -3.798 0.001", "Rh 0 0.001 -3.798", "Rh 0 0.018 3.783", "Rh 0 3.784 0.018", "Rh -3.793 0.003 0.003", "Rh 3.794 0.003 0.003"], "the atom and its nearest at the top, from its first site": ["V 0 0.95 0.951", "Rh 1.975 0 1.899", "Rh -1.976 0.001 1.9", "Rh -1.975 1.9 0.002", "Rh 1.975 1.9 0.001", "Rh 0 0.046 3.735", "Rh -0.001 -1.834 1.856", "Rh 0 1.856 -1.833", "Rh 0.001 3.735 0.045", "Rh -1.887 -1.871 -0.008", "Rh -1.886 -0.008 -1.87", "Rh 1.886 1.909 3.771", "Rh 1.886 3.772 1.909", "Rh -1.887 1.91 3.772", "Rh -1.887 3.772 1.909", "Rh 1.887 -0.008 -1.871", "Rh 1.887 -1.871 -0.008", "Rh 0 3.785 3.784", "Rh 0 -1.884 -1.883"]}, "notes_on_the_results": {"doubts": ["In r²SCAN the atom's d shell abruptly changes its filling, so K is rough. The straight line between two Hamiltonians is an assumption, and these runs can't say whether a real atom has such states. ", "The search found moments, which the wind's runs have, but the path was relaxed without them."]}, "run_times": ["r²SCAN relaxation of the perfect crystal (1 atoms): 4 s on 8 vCPUs (AMD EPYC).", "r²SCAN relaxations and nudged elastic band in the DFT code (63 atoms): 5,096 s on 16 vCPUs (Intel Xeon).", "r²SCAN single points along a jump, with their models in local orbitals, in the DFT code (63 atoms): 2,986 s on 16 vCPUs (AMD EPYC 9R45).", "r²SCAN single points along a jump, with their models in local orbitals, in the DFT code (63 atoms): 804 s on one H100.", "PBEsol stresses of the perfect crystal, for its volume, in the DFT code (1 atoms): 6 s on 8 vCPUs (AMD EPYC).", "PBEsol single points along a jump, with their models in local orbitals, in the DFT code (63 atoms): 3,391 s on 16 vCPUs (Intel Xeon 6975P-C).", "RPBE stresses of the perfect crystal, for its volume, in the DFT code (1 atoms): 6 s on 8 vCPUs (AMD EPYC).", "RPBE single points along a jump, with their models in local orbitals, in the DFT code (63 atoms): 2,184 s on 16 vCPUs (AMD EPYC).", "r²SCAN residual resistivity in the DFT code (63 atoms): 717 s on 16 vCPUs (AMD EPYC 9755)."]}